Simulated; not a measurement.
{"material": "amorphous Ta₇₀Y₁₇Ti₈Si₅ oxide", "family": "amorphous high-κ oxides", "design": {"base": "Ta", "second": "Y", "second_percent": 17, "third": "Si", "third_percent": 5, "fourth": "Ti", "fourth_percent": 8, "nitrogen": 0}, "nominal_atomic_percent": {"O": 69.37, "Si": 1.53, "Ta": 21.44, "Ti": 2.45, "Y": 5.21}, "method": "One cell of this glass, which learned potentials quenched from the melt and DFT then relaxed. One cell's values scatter about the glass's. Springs kept the hot anions from pairing. So fast a quench leaves more disorder than a real glass has, and the composition may really crystallise or unmix. VASP then calculated the cells in r²SCAN+rVV10 at one k-point, without spin. A cell counts as relaxed if no force is over 0.15 eV/Å. A learned potential proposes how the ions follow a strain or a field, and directions in which it slides are pinned. That can leave one cell's modulus a fifth too high. The moduli are Voigt's averages, an upper bound. Neighbours are counted within 1.32 times the cation's usual distance to its three nearest anions, and their means are over the cations. The mean bond length averages each kind of bond's median. The formation energy is from the elements' crystals and molecules, whose runs had their own cutoff and k-meshes, with no correction. The electrons' responses are plain r²SCAN's. The spectrum is of independent electrons on a finer mesh, with the empty bands raised by HSE06's shift. Tauc's line is fitted where α is 30,000 to 200,000 per cm, and no gap is given where it ends well below the cells' lowest transitions. The index is at 633 nm, from ε∞ in a finite field, with that spectrum's dispersion.", "check_against_measurements": {"summary": "Against measurements on dense films and bulk glasses of oxides and oxynitrides, this method's mean error, and its root-mean-square error in a change, were: density 1% low and 5% (45 cases); Young's modulus 18% low and 21% (29 cases); index 1% high and 3% (34 cases); dielectric constant κ 3% low and 37% (76 cases); Tauc gap 13% low and 23% (31 cases, and 1 with no value). Over amorphous materials of all sorts, they were 1% high and 2% for 50 bond lengths, and 1% high and 13% for 53 coordination numbers. No formation energy or thermal conductivity was compared.", "properties": {"density": {"bar": "met", "least_change_taken_as_resolved": "12%"}, "Young's modulus": {"bar": "missed, with an error in a change of 21% (23% among films), against a bar of 11% and 64% for predicting no change", "least_change_taken_as_resolved": "26%"}, "refractive index": {"bar": "missed, with an error in a change of 4.1% among films, against a bar of 3.5% and 19% for predicting no change", "least_change_taken_as_resolved": "7%"}, "dielectric constant κ": {"bar": "missed, with an error in a change of 37% (45% among films), against a bar of 15% and 90% for predicting no change", "least_change_taken_as_resolved": "57%"}, "Tauc gap": {"bar": "missed, with an error in a change of 23%, against a bar of 9% and 39% for predicting no change", "least_change_taken_as_resolved": "26%"}, "mean bond length": {"bar": "missed, with an error in a change of 2.7% among films, against a bar of 2% and 22% for predicting no change", "least_change_taken_as_resolved": "4%"}, "mean coordination number": {"bar": "missed, with an error in a change of 13% (15% among films), against a bar of 10% and 69% for predicting no change", "least_change_taken_as_resolved": "17%"}}}, "atoms_in_the_cell": {"O": 70, "Si": 1, "Ta": 22, "Ti": 2, "Y": 6}, "density_g_per_cm3": 7.157, "youngs_modulus_gpa": 112.298, "mean_coordination": 5.935, "mean_bond_length_angstrom": 2.041, "formation_energy_ev_per_atom": -3.215, "bulk_modulus_gpa": 79.084, "shear_modulus_gpa": 44.445, "failures": [], "structure_from_the_learned_potential": {"cubic_cell_side_angstrom": 11.111, "positions_angstrom": {"O": [[9.596, 1.104, 3.67], [0.677, 2.347, 3.223], [9.153, 6.956, 4.969], [3.255, 9.425, 3.999], [6.173, 5.332, 9.407], [7.544, 2.525, 5.268], [6.535, 1.159, 7.454], [8.284, 1.1, 9.64], [6.412, 1.806, 2.806], [5.411, 10.794, 5.174], [3.216, 0.976, 0.973], [0.819, 0.481, 7.113], [9.353, 1.769, 7.433], [8.353, 3.804, 9.062], [7.072, 6.085, 1.359], [10.433, 8.674, 10.923], [6.865, 10.089, 8.847], [10.076, 3.416, 5.797], [1.602, 10.083, 9.22], [11.042, 9.321, 5.726], [4.411, 7.689, 7.787], [0.948, 10.826, 2.819], [1.142, 4.789, 1.252], [6.839, 9.282, 0.447], [1.841, 2.484, 5.554], [5.548, 7.959, 5.284], [4.972, 10.36, 2.376], [10.861, 4.963, 3.792], [9.687, 6.277, 1.84], [2.22, 7.605, 9.732], [9.79, 3.919, 0.685], [3.075, 1.309, 3.573], [3.831, 10.761, 9.985], [4.216, 10.418, 7.506], [4.238, 5.033, 7.633], [7.846, 4.241, 3.401], [0.114, 8.114, 3.165], [0.713, 3.58, 7.798], [8.179, 6.996, 9.509], [0.623, 6.363, 5.935], [9.475, 5.257, 7.371], [4.685, 8.564, 10.266], [4.591, 6.856, 2.455], [3.622, 1.906, 7.496], [9.751, 10.212, 8.27], [11.033, 5.53, 10.014], [0.974, 7.364, 0.885], [7.248, 9.486, 3.601], [5.008, 2.353, 5.249], [2.173, 6.57, 3.096], [2.343, 4.263, 9.966], [7.318, 3.468, 0.592], [6.825, 6.078, 6.906], [9.676, 9.999, 2.17], [0.826, 2.186, 0.708], [3.417, 6.446, 5.265], [5.019, 4.022, 2.601], [10.45, 2.777, 9.709], [4.799, 3.064, 10.102], [0.363, 10.967, 0.422], [9.175, 1.328, 1.075], [1.818, 1.705, 9.42], [4.309, 5.908, 10.944], [5.395, 5.049, 4.841], [2.696, 4.015, 3.601], [2.336, 9.551, 1.205], [10.983, 7.954, 8.268], [2.119, 8.841, 7.088], [6.186, 0.694, 0.232], [8.59, 11.048, 5.993]], "Si": [[2.101, 2.577, 3.965]], "Ta": [[0.351, 9.7, 7.507], [7.785, 5.587, 8.445], [10.924, 1.099, 2.084], [6.16, 3.244, 4.011], [3.945, 5.521, 3.575], [0.705, 3.813, 10.761], [0.35, 7.345, 9.948], [2.066, 0.373, 10.645], [1.764, 2.061, 7.39], [8.72, 2.586, 10.757], [3.139, 10.744, 2.635], [8.222, 0.144, 8.01], [8.358, 4.892, 1.746], [4.209, 4.678, 9.515], [4.977, 6.461, 6.453], [0.414, 6.049, 2.42], [4.989, 0.915, 6.55], [5.783, 10.258, 10.367], [10.205, 5.553, 5.51], [9.146, 1.741, 5.389], [0.181, 9.214, 1.446], [3.375, 9.135, 8.59]], "Ti": [[5.476, 9.342, 4.139], [9.983, 3.461, 7.906]], "Y": [[1.773, 8.001, 4.957], [3.188, 7.48, 0.829], [9.34, 9.036, 4.3], [5.092, 2.423, 1.023], [7.464, 10.962, 1.958], [6.353, 7.101, 10.811]]}}, "structure_relaxed_by_dft": {"cubic_cell_side_angstrom": 11.014, "positions_angstrom": {"O": [[9.447, 1.105, 3.572], [0.675, 2.344, 3.147], [9.099, 6.782, 4.856], [3.11, 9.278, 3.902], [6.163, 5.414, 9.379], [7.514, 2.524, 5.299], [6.458, 0.985, 7.205], [8.024, 1.072, 9.511], [6.319, 1.833, 2.839], [5.208, 10.621, 4.886], [3.14, 1.033, 1.022], [0.776, 0.561, 6.969], [9.184, 1.693, 7.372], [8.23, 3.786, 8.991], [7.103, 6.127, 1.448], [10.308, 8.536, 10.831], [6.749, 9.914, 8.779], [10.077, 3.298, 5.786], [1.553, 10.119, 9.117], [10.932, 9.239, 5.659], [4.321, 7.553, 7.852], [0.897, 10.734, 2.791], [1.157, 4.588, 1.074], [6.829, 9.294, 0.468], [1.795, 2.733, 5.502], [5.436, 7.924, 5.343], [4.845, 10.187, 2.211], [10.962, 4.856, 3.755], [9.739, 6.143, 1.773], [2.184, 7.608, 9.658], [9.685, 3.792, 0.638], [3.009, 1.294, 3.658], [3.76, 10.735, 9.922], [4.231, 10.249, 7.424], [4.273, 4.896, 7.586], [7.936, 4.193, 3.439], [0.182, 7.985, 3.132], [0.653, 3.608, 7.938], [8.26, 6.979, 9.51], [0.641, 6.255, 5.968], [9.354, 5.165, 7.257], [4.65, 8.55, 10.26], [4.734, 7.171, 2.712], [3.531, 1.742, 7.356], [9.663, 10.116, 8.238], [10.88, 5.395, 9.86], [1.02, 7.256, 0.846], [7.126, 9.264, 3.529], [4.964, 2.377, 5.203], [2.32, 6.5, 2.903], [2.376, 4.374, 9.78], [7.196, 3.49, 0.633], [6.808, 6.196, 6.906], [9.545, 9.844, 2.185], [0.812, 2.088, 0.611], [3.382, 6.332, 5.24], [5.151, 4.184, 2.586], [10.234, 2.579, 9.596], [4.765, 3.078, 10.058], [0.252, 10.852, 0.404], [9.015, 1.246, 1.036], [1.772, 1.872, 9.375], [4.338, 5.902, 0.012], [5.436, 5.051, 4.871], [2.785, 4.005, 3.442], [2.241, 9.547, 1.125], [10.898, 7.881, 8.179], [2.096, 8.791, 7.038], [6.109, 0.796, 0.291], [8.536, 10.855, 5.883]], "Si": [[2.082, 2.641, 3.909]], "Ta": [[0.341, 9.648, 7.436], [7.781, 5.622, 8.404], [10.784, 1.088, 2.029], [6.177, 3.28, 4.068], [4.035, 5.57, 3.533], [0.727, 3.663, 10.398], [0.319, 7.228, 9.854], [1.954, 0.45, 10.604], [1.731, 2.121, 7.282], [8.524, 2.516, 10.663], [3.063, 10.674, 2.63], [8.079, 0.056, 7.92], [8.326, 4.828, 1.74], [4.244, 4.719, 9.505], [4.926, 6.385, 6.49], [0.552, 5.847, 2.278], [4.892, 0.763, 6.316], [5.711, 10.259, 10.32], [10.177, 5.41, 5.431], [9.09, 1.657, 5.342], [0.152, 9.082, 1.454], [3.325, 9.077, 8.582]], "Ti": [[5.356, 8.99, 3.931], [9.814, 3.374, 7.856]], "Y": [[1.726, 7.889, 4.939], [3.238, 7.539, 0.894], [9.218, 8.869, 4.261], [4.987, 2.49, 1.107], [7.35, 10.9, 2.024], [6.416, 7.154, 10.799]]}}, "run_times": ["melt and quench on the learned potential PET-MAD-S 1.6 (with VASP's single points, to correct its pressure), 6 runs (98 to 101 atoms): 6,809 to 7,382 s each on 4 vCPUs (AMD EPYC).", "r²SCAN+rVV10 relaxation in VASP, 6 runs (98 to 101 atoms): 504 to 2,562 s each on 16 vCPUs (AMD EPYC, Intel Xeon).", "r²SCAN response to a field in VASP, 4 runs (98 atoms): 1,586 to 3,509 s each on 16 vCPUs (AMD EPYC, Intel Xeon).", "r²SCAN+rVV10 force constants in VASP, 4 runs (98 atoms): 645 to 1,247 s each on 16 vCPUs (AMD EPYC).", "r²SCAN+rVV10 elastic constants in VASP, 6 runs (98 to 101 atoms): 1,203 to 1,482 s each on 16 vCPUs (AMD EPYC).", "HSE06 levels in VASP, 4 runs (98 atoms): 343 to 770 s each on 16 vCPUs (AMD EPYC).", "r²SCAN optical spectrum in VASP, 4 runs (98 atoms): 670 to 1,085 s each on 16 vCPUs (AMD EPYC, Intel Xeon)."]}